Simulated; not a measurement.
{"formula": "V2O5", "space_group": "Pmmn", "property": "refractive index and optical absorption", "method": {"name": "r²SCAN+rVV10 by independent particles, moved to HSE06's gap, without excitons, local fields, phonons or spin–orbit coupling", "program": "dft", "known_error": "In our tests on 54 crystals with direct gaps over 1.2 eV, it missed the refractive index measured below the gap by 3% on average, while Abbe numbers were about a quarter too high, and absorption near the edge was often only half the measured."}, "notes": ["The onsets share the error of HSE06's gap. In our tests on 25 oxides of early transition metals to which it gave 2 to 4 eV, HSE06 missed the measured gap, mostly an edge of absorption, by 0.4 eV on average, and was usually too wide.", "Coordinates of k are in the reciprocal axes of the conventional cell.", "The remaining notes are on the crystal's structure and ground state.", "A real form can lie above another if it is made at high pressure or temperature. DFT can also misrank two forms, as r²SCAN puts rutile above anatase, and hcp Co above bcc.", "In our tests on thirteen oxides of pentavalent V, the gap in r²SCAN was from 13% narrower than the measured one to 30% wider, and more often wider."], "caution": "The crystal's structure or ground state is in some doubt; see the notes after the results.", "structure": {"origin_choice": 2, "cell": {"a": 3.535, "b": 11.564, "c": 4.222}, "sites": [["V", "4e", 0.25, 0.1018, 0.1118], ["O", "2a", 0.25, 0.25, 0.0064], ["O", "4e", 0.25, 0.1032, 0.4852], ["O", "4e", 0.25, 0.5687, 0.9962]], "relaxed_in": "r²SCAN+rVV10", "starting_structure": "a calculated one from the Materials Project"}, "values": {"refractive_index_at_long_wavelengths": 2.27, "electronic_permittivity": 5.13, "refractive_index_at_589_nm": 2.37, "refractive_index_at_589_nm_by_polarisation": {"along a": 2.32, "along b": 2.42, "along c": 2.38}, "birefringence_at_long_wavelengths": 0.087, "birefringence_at_589_nm": 0.105, "abbe_number": 16, "onset_of_direct_absorption_at_1_per_μm_eV": 3.8, "onset_above_band_gap_eV": 0.53, "onset_of_direct_absorption_at_10_per_μm_eV": 3.92, "direct_absorption_at_589_nm_per_μm": 0, "efficiency_of_an_ideal_solar_cell_0.5_μm_thick_by_direct_absorption_percent": 0.3}, "measured": ["The measured optical gap is 2.35 eV, at an unstated temperature, from Tauc plots of absorption spectra, on a single crystal, taken here to be of the form with space group Pmmn (quoted by Gorelov et al., arXiv:2204.13580, 2022).", "A measured optical gap includes the effect of vibrations, which usually narrow it, by as much as 1 eV in the widest gaps. The exciton's binding lowers it too, and only some calculations include that. It can lie above a calculated one where the gap is indirect or forbidden, or where it is read from a Tauc plot, which depends on the kind of transition that is assumed.", "Measured: electronic permittivity 4.", "Measured: refractive index 2.42."], "ground_state": {"method": "r²SCAN+rVV10", "program": "dft", "energy_above_hull_meV_per_atom": 13, "magnetic_order": "none"}, "notes_on_the_results": {"notes": ["Every transition is moved up by 1.26 eV, which makes the least direct gap 3.63 eV, as in HSE06. The band gap in HSE06 is 3.26 eV, and without phonons nothing is absorbed between the two.", "The transition across r²SCAN+rVV10's least direct gap, at the zone-boundary point k = (0, 0, 0.5), is forbidden or nearly so: its Kane energy 2|p|²/m is under 0.01 eV. The first transition at that point whose mean Kane energy is 1 eV or more lies 1.97 eV higher.", "The polarisations' onsets lie close together: their spread, from where one reaches 1 per μm to where all do, is 0.08 eV.", "Up to 11 eV, the mean ε₂, smoothed, has peaks of 6.8 at 4.2 eV, 9.8 at 5.6 eV and 6.7 at 8.2 eV.", "The remaining notes are on the crystal's structure and ground state.", "The crystal's relaxation began in space group Pnma with 28 atoms in the primitive cell, and ended within 0.03 Å of the higher symmetry of space group Pmmn.", "The crystal lies 13 meV per atom above another structure of this formula, one from our own calculations in space group P4/n."]}, "run_times": {"this_property": ["HSE06 single point with band energies (14 atoms, 64 k-points, bands at 3 k-points): 19 s on 16 vCPUs (AMD EPYC).", "r²SCAN+rVV10 single point with independent-particle optics, 2 runs (14 atoms, 100 k-points): 20 s (1 k-point for the optics, 40 empty bands) and 3.8 min (60 empty bands) on 4 vCPUs (AMD EPYC).", "Together these used 22 vCPU-minutes."]}}